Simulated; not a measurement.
{"formula": "Ba6Pt2In", "space_group": "C2/m", "property": "Bader charges", "method": {"name": "r²SCAN, with Bader's analysis of the density", "program": "our DFT code", "known_error": "In our tests on over 100 crystals, our DFT code's and VASP's mean charges of an element differed by 0.01 e in the median, and by about 0.3 e at most, in perchlorates, where our DFT code's match a calculation with all the electrons."}, "notes": ["Sites are numbered by element in the order of the structure's list, and are given only where an element's atoms differ by 0.05 e or more.", "A Bader charge is not an oxidation state: in a salt it's usually smaller, and in an alloy it also counts how the atoms share the space.", "Our own script averages the atoms' charges, and gives any maximum of the density on a bond between two like atoms of a non-metal or metalloid to those atoms.", "The values leave out spin–orbit coupling."], "caution": "Some of these results are doubtful; see the notes after them.", "structure": {"cell": {"a": 15.499, "b": 11.88, "c": 15.49, "beta": 93.07}, "sites": [["Ba", "4i", 0.0113, 0, 0.1899], ["Ba", "4i", 0.1903, 0, 0.0187], ["Ba", "4i", 0.3084, 0, 0.4846], ["Ba", "4i", 0.4772, 0, 0.3088], ["Ba", "8j", 0.088, 0.3394, 0.0894], ["Ba", "8j", 0.0889, 0.1588, 0.588], ["Ba", "8j", 0.1505, 0.244, 0.3484], ["Ba", "8j", 0.1573, 0.2675, 0.8445], ["Pt", "4g", 0, 0.124, 0], ["Pt", "4h", 0, 0.3743, 0.5], ["Pt", "4i", 0.0994, 0, 0.4004], ["Pt", "4i", 0.4107, 0, 0.0889], ["In", "4i", 0.2376, 0, 0.2585], ["In", "4i", 0.2478, 0, 0.7506]], "relaxed_in": "r²SCAN", "starting_structure": "a calculated one from the Alexandria database"}, "values": {"mean_charges_e": null}, "ground_state": {"method": "r²SCAN", "program": "our DFT code", "energy_above_hull_meV_per_atom": 51, "magnetic_order": "ferromagnetic"}, "notes_on_the_results": {"notes": ["A run for this analysis departs from the ground state's: a moment differs by 0.64 μB. So one of the two isn't converged, or they are in different states. For that reason its figures, which follow, don't count as the crystal's values.", "Bader charges, in e, as each element's mean: Ba +0.86, Pt −1.67 and In −1.80.", "Where an element's atoms differ, their charges by site are: Ba1 +1.00, Ba2 +0.99, Ba3 +0.98, Ba4 +0.96, Ba5 +0.97, Ba6 +0.96, Ba7 +0.70, Ba8 +0.55, Pt1 −1.64, Pt2 −1.66, Pt3 −1.71, Pt4 −1.69, In1 −1.50 and In2 −2.09.", "The atoms' regions have mean volumes, in Å³, of: Ba 36.8, Pt 38.2 and In 58.6.", "The remaining notes are on the crystal's structure and ground state.", "The crystal's relaxation began in space group Immm with 18 atoms in the primitive cell, and didn't keep that symmetry.", "DFT often gives a metal weak moments that the real one lacks, so this one's may not be real."]}, "run_times": {"this_property": ["Our DFT code, r²SCAN single point with Bader charges, 2 runs (36 atoms, 75 k-points, spin-polarised): 15 to 16 min each on 16 vCPUs."]}}